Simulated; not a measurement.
{"formula": "PtAg2Au2", "space_group": "P-1", "property": "orbital make-up of the electronic states", "method": {"name": "r²SCAN, with Löwdin's projections of the states", "program": "our DFT code", "known_error": "In our tests on 61 crystals, our DFT code and VASP agreed within 0.05 eV on a centre and 1 point on a share nine times in ten, but another choice of orbitals often changes a share by 10 to 60% of itself, and typically moves a centre by 0.1 eV, or by 0.3 for an early metal's d and 0.7 for a metal's p."}, "notes": ["Our DFT code projects the states on free atoms' orbitals, made orthogonal by Löwdin's method, and our own script averages over energy, so counts and shares are approximate.", "A shell's centre is the mean energy of the middle 80% of its filled states, over all its element's atoms, and its marks are the means around their 10% and 90% points. Its count includes its share of the bonds, so a formally empty shell has one too.", "Energies are from the Fermi level, and states are counted down to −12 eV. A shell may have gaps between its marks, so its centre is a mean and needn't be a level. Weight in a distant band can pull a mark far out, and the centre too.", "Densities of states are of both spins, and are converged to about 5%, except beside narrow peaks and in dips. Those at the Fermi level are averaged over about 0.1 eV, so beside a steep edge they take in its tail.", "These states are calculated without spin–orbit coupling, which would split Au 5d and Pt 5d."], "caution": "Some of these results are doubtful; see the notes after them.", "values": {"filled_shells": {"Pt 5d": {"electrons_per_atom": 9.2, "centre_eV": -2.46, "lower_mark_eV": -5.4, "upper_mark_eV": -0.9}, "Ag 4d": {"electrons_per_atom": 9.9, "centre_eV": -4.51, "lower_mark_eV": -6.1, "upper_mark_eV": -2.7}, "Au 5d": {"electrons_per_atom": 9.8, "centre_eV": -4.26, "lower_mark_eV": -6.1, "upper_mark_eV": -2.1}}, "states_at_the_fermi_level_per_eV_per_atom": 0.27, "mean_states_per_eV_per_atom_in_ranges_from_the_fermi_level": {"−1.5 to 0 eV": 0.7, "−0.3 to 0 eV": 0.27, "0 to 0.3 eV": 0.29, "0 to 1.5 eV": 0.28}, "shares_at_the_fermi_level_percent": {"Pt 5d": 29, "Au 5d": 11, "Ag 4d": 7, "the rest": 53}, "states_at_the_fermi_level_per_eV_per_atom_of_its_element": {"Pt 5d": 0.39, "Ag 4d": 0.045, "Au 5d": 0.075}}, "structure": {"cell": {"a": 5, "b": 5.534, "c": 6.851, "alpha": 105.25, "beta": 110.86, "gamma": 91.19}, "sites": [["Pt", "2i", 0.0104, 0.443, 0.1874], ["Ag", "2i", 0.387, 0.3481, 0.6014], ["Ag", "2i", 0.4141, 0.2484, 0.9979], ["Au", "2i", 0.183, 0.9489, 0.2023], ["Au", "2i", 0.2053, 0.8302, 0.5921]], "relaxed_in": "r²SCAN", "starting_structure": "a calculated one from the Alexandria database"}, "ground_state": {"method": "r²SCAN", "program": "our DFT code", "energy_above_hull_meV_per_atom": 35, "magnetic_order": "none"}, "notes_on_the_results": {"notes": ["Within 1.5 eV of the Fermi level the density of states, per eV and atom and averaged over about 0.1 eV, is highest (1.46) at −1.30 eV. Within 1.5 eV of the Fermi level it is lowest (0.26) at the upper end of that range.", "The rest of the states lies in shells that aren't named, such as most elements' outer s, or in no orbital, as between the atoms. At the Fermi level it is so large that the named shells are a poor description. Most metals' empty p shells aren't projected on, so their neighbours' counts and shares take in part of that weight."]}, "run_times": {"this_property": ["Our DFT code, r²SCAN single point with density of states (10 atoms, 336 k-points, 2,002-point k-mesh for the density of states): 86 s on 16 vCPUs (Intel Xeon)."]}}